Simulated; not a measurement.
{"formula": "ZrAuZn4", "space_group": "P6/mmm", "property": "relaxed structure and formation energy", "method": {"name": "r²SCAN", "program": "dft", "known_error": "On alloys and other crystals with few anions or none in our tests, it missed measured formation enthalpies by 0.05 eV per atom and volumes by 1.5% on average. Its competing phases and elements may have used one too. Put on one zero, their energies agreed within 0.13 meV per atom in nine of ten, but about one magnetic run in fifty ended in another state."}, "notes": ["A learned potential took the relaxation's first steps, and DFT finished it. No distortion of lower symmetry was looked for, except any that an order of spins or orbitals brings, so the crystal may be unstable against one.", "The values with spin–orbit coupling rest on a further run, with no atom moved. All the others leave it out.", "The hull is built from a list of measured and predicted phases of these elements, in the same method. Most of those were relaxed by a learned potential and then loosely by DFT, which in a few left the potential's cell as it was.", "In our tests the cohesive energies of 22 transition metals missed by 0.4 eV per atom on average, and a compound carries its elements' errors in proportion.", "The states at the Fermi level are averaged over about 0.1 eV.", "The formation energy is relative to ω-Zr (lower in r²SCAN than its usual form), fcc Au and hcp Zn.", "Our list of phases has no other structure of this formula, so none was compared."], "values": {"formation_energy_eV_per_atom": -0.302, "energy_above_hull_meV_per_atom": 13, "cohesive_energy_eV_per_atom": 2.8, "band_gap_eV": 0.0, "states_at_fermi_level_per_eV_per_atom": 0.39, "unenhanced_sommerfeld_coefficient_mJ_per_K2_per_mol_of_atoms": 0.92, "density_g_per_cm3": 9.52, "volume_Å3_per_atom": 15.98, "magnetic_order": "none", "formation_energy_with_spin_orbit_eV_per_atom": -0.31, "band_gap_with_spin_orbit_eV": 0.0, "states_at_fermi_level_with_spin_orbit_per_eV_per_atom": 0.39, "dimensions_of_bonding": 3, "is_polar": false, "nearest_neighbours_Å": {"Zn–Zn": 2.48, "Au–Zn": 2.88, "Zr–Zn": 2.92}, "neighbours": {"Zr": "12 Zn at 2.92 Å and 2 Au at 3.01 Å", "Au": "12 Zn at 2.88 Å and 2 Zr at 3.01 Å", "Zn": "5 Zn (3 at 2.48, 1 at 2.93 and 1 at 3.08 Å), 3 Au at 2.88 Å and 3 Zr at 2.92 Å"}, "lowest_mixture_of_other_formulas": [{"formula": "ZrAuZn2", "space_group": "Cmcm", "share_of_atoms": 0.489, "formation_energy_eV_per_atom": -0.426, "structure_is_from": "Alexandria"}, {"formula": "Zr2AuZn16", "space_group": "R3m", "share_of_atoms": 0.422, "formation_energy_eV_per_atom": -0.216, "structure_is_from": "Alexandria"}, {"formula": "AuZn3", "space_group": "Pm-3n", "share_of_atoms": 0.089, "formation_energy_eV_per_atom": -0.18, "structure_is_from": "the Materials Project"}], "energy_above_that_mixture_meV_per_atom": 13}, "structure": {"cell": {"a": 4.291, "c": 6.012}, "sites": [["Zr", "1a", 0, 0, 0], ["Au", "1b", 0, 0, 0.5], ["Zn", "4h", "1/3", "2/3", 0.2559]], "relaxed_in": "r²SCAN", "before_relaxation": {"source": "a calculated one from the Alexandria database", "space_group": "P6/mmm", "cell": {"a": 4.341, "c": 6.063}, "sites": [["Zr", "1a", 0, 0, 0], ["Au", "1b", 0, 0, 0.5], ["Zn", "4h", "1/3", "2/3", 0.2558]]}}, "notes_on_the_results": {"notes": ["The relaxed crystal is itself among the listed phases, one from Alexandria.", "No lower state came from starting with parallel or opposed spins."]}, "run_times": {"relaxation_and_ground_state": ["The learned potential PET-MAD, first guess at the structure, which DFT may not use (6 atoms): 7 s on 4 vCPUs (AMD EPYC).", "r²SCAN single point, 9 runs: from 4 s (6 atoms, 108 k-points, spin-polarised) to 36 s (12 atoms, 192 k-points, spin-polarised, light settings) on 4 vCPUs, summing to 97 s.", "r²SCAN relaxation (6 atoms, 486 k-points, 7 steps): 9 s on 4 vCPUs (AMD EPYC 9R45).", "r²SCAN single point with band energies (6 atoms, 567 k-points, bands at 182 k-points): 9 s on 16 vCPUs (AMD EPYC).", "r²SCAN single point with density of states (6 atoms, 245 k-points, 1,960-point k-mesh for the density of states): 9 s on 4 vCPUs (Intel Xeon 6975P-C).", "r²SCAN+SOC single point with density of states (6 atoms, 245 k-points, 1,960-point k-mesh for the density of states): 16 s on 16 vCPUs (Intel Xeon).", "Together these used 15 vCPU-minutes."]}}